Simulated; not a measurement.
{"formula": "Cs3NaAg2H6", "space_group": "P-3m1", "property": "spin–orbit splittings at the band edges", "method": {"name": "r²SCAN with spin–orbit coupling", "program": "dft", "known_error": "In our tests on 11 semiconductors with no atom heavier than tellurium, r²SCAN's split-off energies were typically 5% under the measured ones (in Carrier and Wei, arXiv:cond-mat/0403409), while its gaps are usually too narrow, and its spin splittings have had only one test against measurement (Sakano et al., arXiv:1205.3005)."}, "notes": ["The bands, and so the gap, were made self-consistent with spin–orbit coupling, with no atom moved.", "The crystal has an inversion, which with time reversal keeps every level twofold, so no band's spins are split.", "Coordinates of k are in the reciprocal axes of the conventional cell.", "The remaining notes are on the crystal's structure and ground state.", "The gap in r²SCAN is typically 20 to 30% too narrow, by our tests."], "structure": {"cell": {"a": 6.533, "c": 7.703}, "sites": [["Cs", "1a", 0, 0, 0], ["Cs", "2d", "1/3", "2/3", 0.2882], ["Na", "1b", 0, 0, 0.5], ["Ag", "2d", "1/3", "2/3", 0.713], ["H", "6i", 0.1753, 0.8247, 0.7024]], "relaxed_in": "r²SCAN", "starting_structure": "a calculated one from the Alexandria database"}, "values": {"r²SCAN_gap_without_the_coupling_eV": 2.18, "r²SCAN_gap_with_the_coupling_eV": 2.17, "valence_top_at": "L", "conduction_bottom_at": "near k = (0, 0, 0.25)", "valence_spin_splitting_meV": 0, "valence_spin_splitting_coefficient_α_eV_Å": 0, "conduction_spin_splitting_meV": 0, "conduction_spin_splitting_coefficient_α_eV_Å": 0}, "ground_state": {"method": "r²SCAN", "program": "dft", "energy_above_hull_meV_per_atom": 29, "magnetic_order": "none"}, "notes_on_the_results": {"notes": ["Without the coupling, neither edge is a threefold level that lies clear of the other bands, so no split-off energy is given."]}, "run_times": {"this_property": ["r²SCAN+SOC single point with band energies (12 atoms, 36 k-points, with a search for the band edges over many further k-points): 10 s on 16 vCPUs (Intel Xeon)."]}}